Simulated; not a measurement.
{"formula": "Pt2Si", "space_group": "I4/mmm", "property": "relaxed structure and ground state", "method": {"name": "PBE", "program": "VASP 6.6.1", "in_general": "The crystal is relaxed with density functional theory in VASP, a plane-wave PAW code, using PBE, a GGA functional, with spin. DFT starts from a learned potential's guess (PET-MAD or PET-OMat) where that lies near the starting structure, and from the starting structure too where the guess goes far. A few collinear magnetic orders are tried wherever a moment survives, and the relaxation keeps the starting symmetry unless such an order lowers it. All this is at 0 K, for perfectly ordered crystals, without zero-point energy, spin–orbit coupling, a Hubbard U or long-range dispersion forces. VASP gives the energies, forces and stresses, and our own optimiser moves the atoms and the cell, with the stress corrected for the finite cutoff."}, "values": {"volume_Å3_per_atom": 15.8, "density_g_per_cm3": 14.65, "formation_energy_eV_per_atom": -0.717, "band_gap_eV": 0.0, "magnetic_order": "none"}, "structure": {"cell": {"a": 3.973, "c": 6.006}, "sites": [["Pt", "4d", 0, 0.5, 0.25], ["Si", "2a", 0, 0, 0]], "relaxed_in": "PBE", "starting_structure": "a measured one from the Crystallography Open Database", "before_relaxation": {"space_group": "I4/mmm", "cell": {"a": 3.948, "c": 5.963}, "sites": [["Pt", "4d", 0, 0.5, 0.25], ["Si", "2a", 0, 0, 0]]}}, "measured": ["Measured at an unlisted temperature: a = 3.948 Å and c = 5.963 Å (Zeitschrift für Metallkunde 69, 524, 1978; COD 1539010). The relaxed volume is 2.0% larger."], "notes_on_the_results": {"notes": ["Relaxed Pt₂Si: space group I4/mmm, 3 atoms in the primitive cell, 15.80 Å³ per atom, 14.65 g/cm³", "Neighbours: Pt has 4 Si at 2.49 Å and 6 Pt (4 at 2.81 and 2 at 3.00 Å). Si has 8 Pt at 2.49 Å [cube]. The shortest Si–Si distance is 3.97 Å.", "Formation energy: −0.717 eV per atom, from fcc Pt (space group Fm-3m) and Si (space group Fd-3m).", "Magnetism: no moments. No lower state came from starting with parallel spins.", "Band gap (PBE): none, so it is a metal. The density of states at the Fermi level, averaged over about 0.1 eV, is 0.25 per eV per atom."]}, "run_times": {"this_calculation": ["VASP, PBE single point, 3 runs (3 atoms, light settings): from 7 s (8×8×8 k-mesh) to 16 s (8×8×8 k-mesh, spin-polarised) on 16 vCPUs (AMD EPYC), summing to 34 s.", "The learned potential PET-OMat, finite-difference Hessian to precondition DFT's relaxation, 2 runs (3 atoms): 7 to 9 s each on 4 vCPUs.", "VASP, PBE relaxation, 2 runs (3 atoms): 38 s (432 k-points, 5 steps) and 43 s (2,400 k-points, 3 steps) on 16 vCPUs.", "VASP, PBE single point with band energies (3 atoms, 10×10×10 k-mesh, bands at 215 k-points): 21 s on 16 vCPUs (AMD EPYC).", "Together these used 37 vCPU-minutes."]}}